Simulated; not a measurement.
{"formula": "FePd3", "space_group": "Pm-3m", "property": "relaxed structure and ground state", "method": {"name": "LDA", "program": "dft", "in_general": "The crystal is relaxed with density functional theory in a plane-wave PAW code, using LDA, the local density approximation, with spin. DFT starts from a learned potential's guess (PET-MAD or PET-OMat) where that lies near the starting structure, and from the starting structure too where the guess goes far. A few collinear magnetic orders are tried wherever a moment survives, and the relaxation keeps the starting symmetry unless such an order lowers it. All this is at 0 K, for perfectly ordered crystals, without zero-point energy, spin–orbit coupling, a Hubbard U or long-range dispersion forces.", "caveats": ["Its PAW files were made for PBE, and in tests two programs' LDA formation energies typically differed by 0.01 eV per atom, and by 0.02 in oxides."]}, "values": {"volume_Å3_per_atom": 13.59, "density_g_per_cm3": 11.46, "formation_energy_eV_per_atom": -0.009, "band_gap_eV": 0.0, "magnetic_order": "ferromagnetic", "net_spin_moment_μB_per_formula_unit": 4.19, "largest_atomic_spin_moment_μB": 3.18}, "structure": {"cell": {"a": 3.788}, "sites": [["Fe", "1a", 0, 0, 0], ["Pd", "3c", 0, 0.5, 0.5]], "relaxed_in": "LDA", "starting_structure": "a calculated one from the Materials Project", "before_relaxation": {"space_group": "Pm-3m", "cell": {"a": 3.865}, "sites": [["Fe", "1a", 0, 0, 0], ["Pd", "3c", 0, 0.5, 0.5]]}}, "notes_on_the_results": {"notes": ["Relaxed FePd₃: space group Pm-3m, 4 atoms in the primitive cell, 13.59 Å³ per atom, 11.46 g/cm³", "Neighbours: Fe has 12 Pd at 2.68 Å [cuboctahedron]. Pd has 4 Fe at 2.68 Å and 8 Pd at 2.68 Å [cuboctahedron]. The shortest Fe–Fe distance is 3.79 Å.", "Formation energy: −0.009 eV per atom, from hcp Fe (space group P6_3/mmc; LDA puts this form 160 meV per atom lower than bcc Fe) and fcc Pd (space group Fm-3m).", "Magnetism: ferromagnetic, with a net moment of 4.19 μB per formula unit (μ₀M = 0.900 T). The moments within atomic spheres, whose radii are about 0.4 of each atom's shortest bond and so grow with it, are Fe 3.18, Pd 0.35 μB.", "This is the lowest state found from seven collinear starts. On the structure relaxed from parallel spins, rougher runs with fewer k-points give the states these energies in meV per Fe, by the share of Fe–Fe pairs that are opposed: parallel, 0; 2/3 at 3.79 Å, +21; 1/3 at 3.79 Å, +25; 1/6 at 3.79 Å, +51; all at 3.79 Å, +145. With each relaxed and with the full k-points, the best other state lies 23 meV per Fe higher. The list leaves out the state without moments, which lies at +1040.", "Band gap (LDA): none, so it is a metal. The density of states at the Fermi level, averaged over about 0.1 eV, is 0.93 per eV per atom. Its spin polarisation is 49%, in favour of the minority spin."]}, "run_times": {"this_calculation": ["LDA single point, 11 runs: from 3 s (4 atoms, 256 k-points, spin-polarised) to 22 s (8 atoms, 2,000 k-points, spin-polarised) on 4 vCPUs (AMD EPYC), summing to 74 s.", "LDA relaxation, 3 runs (spin-polarised, 5 steps): from 5 s (4 atoms, 686 k-points) to 11 s (8 atoms, 350 k-points) on 4 vCPUs (AMD EPYC), summing to 25 s.", "LDA single point (4 atoms, 9×9×9 k-mesh, spin-polarised, light settings): 3 s on 4 vCPUs (AMD EPYC).", "LDA single point with band energies (4 atoms, 4,000 k-points, bands at 140 k-points, spin-polarised): 8 s on 4 vCPUs (AMD EPYC).", "Together these used 7.3 vCPU-minutes."]}}